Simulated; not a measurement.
{"formula": "HfTi2Ga", "space_group": "Cmcm", "property": "Bader charges", "method": {"name": "r²SCAN, with Bader's analysis of the density", "program": "our DFT code", "known_error": "In our tests on over 100 crystals, our DFT code's and VASP's mean charges of an element differed by 0.01 e in the median, and by about 0.3 e at most, in perchlorates, where our DFT code's match a calculation with all the electrons."}, "notes": ["Sites are numbered by element in the order of the structure's list, and are given only where an element's atoms differ by 0.05 e or more.", "A Bader charge is not an oxidation state: in a salt it's usually smaller, and in an alloy it also counts how the atoms share the space.", "Our own script averages the atoms' charges, and gives any maximum of the density on a bond between two like atoms of a non-metal or metalloid to those atoms.", "Electrons between the atoms, as in an electride, count as an atom's unless the density has a maximum there.", "The values leave out spin–orbit coupling.", "The remaining notes are on the crystal's structure and ground state.", "r²SCAN can give a metal moments that are too large, or that the real one lacks, and can choose the wrong order."], "structure": {"cell": {"a": 3.894, "b": 19.482, "c": 3.795}, "sites": [["Hf", "4c", 0, 0.1958, 0.25], ["Ti", "4c", 0, 0.5561, 0.25], ["Ti", "4c", 0, 0.9393, 0.25], ["Ga", "4c", 0, 0.3394, 0.25]], "relaxed_in": "r²SCAN", "starting_structure": "a calculated one from the Alexandria database"}, "values": {"mean_charges_e": {"Hf": 1.25, "Ti": 0.35, "Ga": -1.96}, "charges_of_unlike_sites_e": {"Ti1": 0.28, "Ti2": 0.42}, "mean_basin_volumes_Å3": {"Hf": 17.1, "Ti": 15.3, "Ga": 24.3}}, "ground_state": {"method": "r²SCAN", "program": "our DFT code", "energy_above_hull_meV_per_atom": 40, "magnetic_order": "antiferromagnetic"}, "run_times": {"this_property": ["Our DFT code, r²SCAN single point with Bader charges (8 atoms, 640 k-points, spin-polarised): 80 s on 16 vCPUs (AMD EPYC)."]}}